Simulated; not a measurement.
{"formula": "RhPt3Cu2", "space_group": "P4/mmm", "property": "magnetic ordering temperature, exchange couplings and magnons", "method": {"name": "r²SCAN linear response, with a classical Monte Carlo", "program": "The DFT code and UppASD 6.0.2"}, "notes": ["The spins are turned slightly, with all the electrons free to relax, and the energy is mapped on E = −Σ J e·e over pairs of unit vectors, so a positive J favours parallel spins.", "The Curie–Weiss temperature is much rougher than an ordering temperature, and can have the wrong sign where couplings compete.", "A coupling's neighbours are the number of such pairs that an atom of its first site has, on average.", "An element's sites are numbered as they come in the structure.", "The values leave out spin–orbit coupling.", "The remaining notes are on the crystal's structure and ground state.", "The magnetic orders were compared without spin–orbit coupling, which is strong on Rh, and can change which is lowest.", "r²SCAN can give a metal moments that are too large, or that the real one lacks, and can choose the wrong order."], "caution": "Some of these results are doubtful; see the notes after them.", "values": {"curie_temperature_K": 299, "mean_field_temperature_K": 500, "curie_weiss_temperature_K": 434, "model_keeps_the_order": true, "magnon_bandwidth_meV": 710, "mean_spins_with_what_they_induce_μB": {"Rh": 0.99, "Pt2": 0.36}, "chief_couplings": [{"pair": "Rh–Pt2", "distance_Å": 2.74, "neighbours": 8, "J_meV": 13.9}, {"pair": "Rh–Pt2", "distance_Å": 4.75, "neighbours": 16, "J_meV": 2.4}, {"pair": "Rh–Rh", "distance_Å": 2.74, "neighbours": 4, "J_meV": 11.8}, {"pair": "Rh–Rh", "distance_Å": 3.88, "neighbours": 4, "J_meV": -0.02}, {"pair": "Rh–Rh", "distance_Å": 10.97, "neighbours": 4, "J_meV": 2.6}, {"pair": "Rh–Rh", "distance_Å": 12.65, "neighbours": 16, "J_meV": -0.33}, {"pair": "Pt2–Pt2", "distance_Å": 2.74, "neighbours": 4, "J_meV": 5.4}, {"pair": "Pt2–Pt2", "distance_Å": 3.88, "neighbours": 1, "J_meV": -2.2}, {"pair": "Pt2–Pt2", "distance_Å": 3.88, "neighbours": 4, "J_meV": -1.3}, {"pair": "Pt2–Pt2", "distance_Å": 5.48, "neighbours": 4, "J_meV": 1.0}, {"pair": "Pt2–Pt2", "distance_Å": 5.48, "neighbours": 4, "J_meV": -0.9}]}, "structure": {"cell": {"a": 2.743, "c": 11.059}, "sites": [["Rh", "1a", 0, 0, 0], ["Pt", "1d", 0.5, 0.5, 0.5], ["Pt", "2h", 0.5, 0.5, 0.1752], ["Cu", "2g", 0, 0, 0.3386]], "relaxed_in": "r²SCAN", "starting_structure": "a calculated one from the Alexandria database"}, "ground_state": {"method": "r²SCAN", "program": "dft", "energy_above_hull_meV_per_atom": 26, "magnetic_order": "ferromagnetic"}, "notes_on_the_results": {"notes": ["In this calculation it is a metal.", "All of one atom's couplings add up to: Rh +178, Pt2 +92.5 meV. The model fades them out between 12 and 24 Å, and each sum is of the faded ones, though the chief couplings are given whole.", "In the model this order is stable against every small turn, so no spiral, canting or other order lies lower. But the DFT code, with all the couplings that its k-mesh gives and none faded out, warned that the order is unstable. So it is doubtful that the order holds, though the model keeps it.", "Moments this small change their size as they turn, which the model leaves out, so the temperatures may be wrong by a factor of two or more.", "The magnons are from linear spin-wave theory without anisotropy, and the stiffness D of ħω = Dq² is 266 meV Å², the geometric mean of three principal values that run from 230 to 280. That is an exchange stiffness A of 2.2 pJ/m. But the long waves depend too much on distant couplings for that to be given as a value. The higher magnons would be broadened by the electrons' spin flips. The model holds these small moments at a fixed size, so its magnons may be far off.", "The response is on a k-mesh of 972 points, with a smearing of 0.1 eV.", "A metal's distant couplings converge slowly. In our test on 142 metals of up to 16 atoms, by the force theorem, a k-mesh 1.5 times as fine, with the couplings faded out by 36 Å, changed the mean-field temperature by a median 1%. It changed those stiffnesses and magnon speeds that we would give as values by a median 3%, and one in ten by over 14%, and it reversed the order's stability against small turns in 9 of the metals."]}, "run_times": {"this_property": ["r²SCAN single point (6 atoms, 196 k-points, spin-polarised, light settings): 8 s on 4 vCPUs (AMD EPYC).", "r²SCAN single point with exchange couplings (6 atoms, 972 k-points, spin-polarised): 3.3 min on 8 vCPUs (Intel Xeon).", "UppASD, classical Heisenberg Monte Carlo temperature scan with the model's ground state and spin waves (3 spins and 3,094 couplings per cell, supercells of some thousands of spins): 7.4 min on 4 vCPUs (AMD EPYC).", "Together these used 57 vCPU-minutes."]}}